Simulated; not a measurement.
{"formula": "WO3", "space_group": "P2_1/c", "property": "relaxed structure and ground state", "method": {"name": "SCAN", "program": "VASP 6.6.1", "in_general": "The crystal is relaxed with density functional theory in VASP, a plane-wave PAW code, using SCAN, a meta-GGA functional, with spin. DFT starts from a learned potential's guess (PET-MAD or PET-OMat) where that lies near the starting structure, and from the starting structure too where the guess goes far. A few collinear magnetic orders are tried wherever a moment survives, and the relaxation keeps the starting symmetry unless such an order lowers it. All this is at 0 K, for perfectly ordered crystals, without zero-point energy, spin–orbit coupling, a Hubbard U or long-range dispersion forces. VASP gives the energies, forces and stresses, and our own optimiser moves the atoms and the cell, with the stress corrected for the finite cutoff."}, "values": {"volume_Å3_per_atom": 13.19, "density_g_per_cm3": 7.3, "formation_energy_eV_per_atom": -2.283, "band_gap_eV": 2.19, "least_direct_gap_eV": 2.19, "magnetic_order": "none"}, "structure": {"cell": {"a": 7.268, "b": 7.532, "c": 10.524, "beta": 132.89}, "sites": [["W", "4e", 0.0332, 0.0327, 0.282], ["W", "4e", 0.4663, 0.5271, 0.7154], ["O", "4e", 0.0284, 0.2395, 0.7368], ["O", "4e", 0.2062, 0.0095, 0.9951], ["O", "4e", 0.2153, 0.0377, 0.5056], ["O", "4e", 0.2853, 0.5372, 0.285], ["O", "4e", 0.2861, 0.5361, 0.7873], ["O", "4e", 0.5031, 0.74, 0.2188]], "relaxed_in": "SCAN", "starting_structure": "a measured one from the Crystallography Open Database", "before_relaxation": {"space_group": "P2_1/c", "cell": {"a": 7.306, "b": 7.54, "c": 10.527, "beta": 133.06}, "sites": [["W", "4e", 0.0269, 0.0353, 0.2807], ["W", "4e", 0.4606, 0.5269, 0.7141], ["O", "4e", 0.0219, 0.2432, 0.7318], ["O", "4e", 0.2088, 0.016, 0.9944], ["O", "4e", 0.2219, 0.0383, 0.5046], ["O", "4e", 0.2813, 0.5364, 0.2839], ["O", "4e", 0.2919, 0.535, 0.7894], ["O", "4e", 0.4992, 0.7395, 0.2152]]}}, "measured": ["Measured at an unlisted temperature: a = 7.306 Å, b = 7.540 Å, c = 10.527 Å and β = 133.06° (Loopstra and Rietveld, Acta Crystallographica B 25, 1420, 1969; COD 2106382). The relaxed volume is 0.4% smaller. In the measured cell, the relaxed fractional coordinates put every atom within 0.06 Å of its measured place."], "notes_on_the_results": {"notes": ["Relaxed WO₃: space group P2_1/c, 32 atoms in the primitive cell, 13.19 Å³ per atom, 7.30 g/cm³", "Neighbours: W1 and W2 have 6 O at 1.75 to 2.18 Å [WO₆ octahedron, uneven bonds, angles 79 to 101°]. O1, O2, O3 and O6 have 2 W (1 at 1.75 to 1.77 and 1 at 2.08 to 2.18 Å) (156 to 162° apart). O4 and O5 have 2 W at 1.87 to 1.91 Å (155 to 158° apart). The shortest W–W distance is 3.69 Å.", "The strongest bonds, judged by their lengths, form a three-dimensional network, which would be layers without the W–O bonds of 2.17 Å or more.", "DFT ends in this structure both from the starting structure and from a learned potential's guess.", "Formation energy: −2.283 eV per atom, from bcc W (space group Im-3m) and O₂ molecules.", "Magnetism: no moments survive from a start with parallel spins.", "Band gap (SCAN): 2.19 eV, direct, at Γ."]}, "run_times": {"this_calculation": ["The learned potential PET-MAD, first guess at the structure, which DFT may not use (32 atoms): 19 s on 4 vCPUs (Intel Xeon).", "VASP, SCAN single point, 3 runs (32 atoms): from 4.3 min (48 k-points) to 61 min (16 k-points, spin-polarised, light settings) on 16 vCPUs, summing to 95 min.", "The learned potential PET-OMat, finite-difference Hessian to precondition DFT's relaxation, 2 runs (32 atoms): 13 s each on 4 vCPUs (Intel Xeon).", "VASP, SCAN relaxation, 2 runs (32 atoms): 31 min (8 k-points, 11 steps) and 61 min (16 k-points, 12 steps) on 16 vCPUs.", "VASP, SCAN single point with band energies (32 atoms, 24 k-points, bands at 51 k-points): 11 min on 16 vCPUs (AMD EPYC).", "Together these used 53 vCPU-hours."]}}